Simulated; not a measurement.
{"formula": "C12H10N6", "space_group": "P-1", "property": "Bader charges", "method": {"name": "r²SCAN+rVV10, with Bader's analysis of the density", "program": "our DFT code", "known_error": "In our tests on over 100 crystals, our DFT code's and VASP's mean charges of an element differed by 0.01 e in the median, and by about 0.3 e at most, in perchlorates, where our DFT code's match a calculation with all the electrons."}, "notes": ["Sites are numbered by element in the order of the structure's list, and are given only where an element's atoms differ by 0.05 e or more.", "A Bader charge is not an oxidation state: in a salt it's usually smaller, and in an alloy it also counts how the atoms share the space.", "Our own script averages the atoms' charges, and gives any maximum of the density on a bond between two like atoms of a non-metal or metalloid to those atoms."], "caution": "The crystal's structure or ground state is in some doubt; see the notes after the results.", "values": {"mean_charges_e": {"C": 0.36, "H": 0.16, "N": -0.98}, "charges_of_unlike_sites_e": {"C1": -0.03, "C2": -0.03, "C3": -0.04, "C4": 0.57, "C5": 0.56, "C6": 1.11, "C7": 0.56, "C8": 1.12, "C9": 0.57, "C10": -0.03, "C11": -0.03, "C12": -0.04, "H1": 0.06, "H2": 0.12, "H3": 0.48, "H4": 0.05, "H5": 0.08, "H6": 0.07, "H7": 0.08, "H8": 0.45, "H9": 0.11, "H10": 0.09, "N1": -0.84, "N2": -0.82, "N3": -1.3, "N4": -1.31, "N5": -0.81, "N6": -0.84}, "mean_basin_volumes_Å3": {"C": 9.7, "H": 5.7, "N": 14.5}}, "structure": {"cell": {"a": 8.055, "b": 8.182, "c": 8.782, "alpha": 102.57, "beta": 112.11, "gamma": 89.22}, "sites": [["C", "2i", 0.0095, 0.1183, 0.1814], ["C", "2i", 0.0394, 0.1317, 0.7372], ["C", "2i", 0.1022, 0.0207, 0.8412], ["C", "2i", 0.1351, 0.9005, 0.3854], ["C", "2i", 0.1807, 0.1393, 0.3057], ["C", "2i", 0.2115, 0.7891, 0.5008], ["C", "2i", 0.2382, 0.4786, 0.0656], ["C", "2i", 0.3313, 0.6823, 0.7779], ["C", "2i", 0.3409, 0.6471, 0.938], ["C", "2i", 0.3483, 0.567, 0.2257], ["C", "2i", 0.4542, 0.7454, 0.0936], ["C", "2i", 0.4581, 0.7036, 0.2394], ["H", "2i", 0.0355, 0.792, 0.8972], ["H", "2i", 0.12, 0.2427, 0.7502], ["H", "2i", 0.1324, 0.4957, 0.6403], ["H", "2i", 0.1496, 0.3716, 0.049], ["H", "2i", 0.2359, 0.0417, 0.9397], ["H", "2i", 0.2728, 0.2451, 0.3267], ["H", "2i", 0.349, 0.5302, 0.3373], ["H", "2i", 0.4468, 0.931, 0.6098], ["H", "2i", 0.4541, 0.2237, 0.6377], ["H", "2i", 0.4646, 0.148, 0.9021], ["N", "2i", 0.1159, 0.6671, 0.5049], ["N", "2i", 0.2162, 0.5788, 0.627], ["N", "2i", 0.2335, 0.5164, 0.9239], ["N", "2i", 0.2443, 0.0323, 0.4056], ["N", "2i", 0.3918, 0.8202, 0.6099], ["N", "2i", 0.4226, 0.8094, 0.7769]], "relaxed_in": "r²SCAN+rVV10", "starting_structure": "a measured one from the Crystallography Open Database"}, "ground_state": {"method": "r²SCAN+rVV10", "program": "our DFT code", "energy_above_hull_meV_per_atom": 268, "magnetic_order": "none"}, "notes_on_the_results": {"notes": ["The remaining notes are on the crystal's structure and ground state.", "In our tests on crystals of molecules, so narrow a gap in r²SCAN+rVV10 was typically 25 to 40% narrower than HSE06's, which may itself be too narrow."]}, "run_times": {"this_property": ["Our DFT code, r²SCAN+rVV10 single point with Bader charges (56 atoms, 80 k-points): 63 s on 16 vCPUs (Intel Xeon)."]}}